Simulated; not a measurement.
{"formula": "Ba6Bi2SbN", "space_group": "P2_1/c", "property": "Mössbauer parameters", "of": {"nucleus": "121Sb"}, "method": {"name": "r²SCAN+rVV10", "program": "dft", "known_error": "In our tests its isomer shifts missed 16 measured ones by 0.5 mm/s on average, and its quadrupole couplings missed 83 measured ones of various elements, three of them Sb's, by 10% in the median."}, "notes": ["The parameters are for atoms at rest. Velocities are for the γ ray of 37.13 keV. The coupling is eQVzz, for the ground level's tabulated quadrupole moment Q of −543 mb (Stone, IAEA, INDC(NDS)-0833, 2021).", "The isomer shift is against InSb, from the density at the nucleus by a straight line that is fitted to the measured shifts of 16 sites. In our tests that line put InSb itself at +0.47 mm/s, and not at zero. How well it ranks similar crystals hasn't been tested.", "Spin–orbit coupling is left out, which can move the gradients at and beside Bi and Sb. In our tests it moved some heavy elements' by next to nothing, and Bi's in Bi₂Se₃ by over half.", "The remaining notes are on the crystal's structure and ground state.", "Without spin–orbit coupling, a narrow gap in r²SCAN+rVV10 of a compound of Sb, Te, Hg or Tl can be too wide as well as too narrow."], "values": {"sites": {"Sb": {"isomer_shift_mm_per_s": 0.92, "quadrupole_coupling_mm_per_s": -2.65, "Vzz_1e21_V_per_m2": 6.04, "asymmetry": 0.56, "Vzz_axis": "at 53° to its shortest bond (to Ba)"}}}, "structure": {"cell": {"a": 8.05, "b": 8.669, "c": 14.184, "beta": 124.24}, "sites": [["Ba", "4e", 0.1735, 0.0397, 0.275], ["Ba", "4e", 0.2651, 0.6713, 0.0498], ["Ba", "4e", 0.3906, 0.2153, 0.0563], ["Bi", "4e", 0.2744, 0.0718, 0.7501], ["Sb", "2a", 0, 0, 0], ["N", "2d", 0.5, 0, 0.5]], "relaxed_in": "r²SCAN+rVV10", "starting_structure": "a calculated one from the Alexandria database"}, "ground_state": {"method": "r²SCAN+rVV10", "program": "dft", "energy_above_hull_meV_per_atom": 126, "magnetic_order": "none"}, "notes_on_the_results": {"notes": ["By Löwdin's projections, Sb's valence shell holds 1.50 s and 4.00 p electrons, of which the p orbital along the axis of Vzz holds 1.32 electrons, and the two across it 1.34 each on average. These counts move charge from anions to cations, so they compare only between sites with like neighbours, and to about 0.03 electron. In our tests an imbalance of under 0.2 electron followed the gradient poorly. In a few test crystals an s electron was worth about −19 mm/s of shift, and a p electron +1."]}, "run_times": {"this_property": ["r²SCAN+rVV10 single point with electric field gradients (20 atoms, 60 k-points): 19 s on 16 vCPUs (AMD EPYC).", "r²SCAN+rVV10 single point (20 atoms, 60 k-points): 37 s on 16 vCPUs (AMD EPYC).", "Together these used 15 vCPU-minutes."]}}